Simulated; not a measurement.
{"formula": "CsYCdSe3", "space_group": "Cmcm", "property": "relaxed structure and ground state", "method": {"name": "r²SCAN+rVV10", "program": "dft", "in_general": "The crystal is relaxed with density functional theory in a plane-wave PAW code, using r²SCAN+rVV10, with spin. That is r²SCAN, a meta-GGA functional, with the nonlocal rVV10 term for dispersion forces. DFT starts from a learned potential's guess (PET-MAD or PET-OMat) where that lies near the starting structure, and from the starting structure too where the guess goes far. A few collinear magnetic orders are tried wherever a moment survives, and the relaxation keeps the starting symmetry unless such an order lowers it. All this is at 0 K, for perfectly ordered crystals, without zero-point energy, spin–orbit coupling or a Hubbard U."}, "structure": {"cell": {"a": 4.247, "b": 15.82, "c": 11.094}, "sites": [["Cs", "4c", 0, 0.2571, 0.25], ["Y", "4a", 0, 0, 0], ["Cd", "4c", 0, 0.5431, 0.25], ["Se", "4c", 0, 0.9407, 0.25], ["Se", "8f", 0, 0.379, 0.5444]], "relaxed_in": "r²SCAN+rVV10", "starting_structure": "a measured one from the Crystallography Open Database", "before_relaxation": {"space_group": "Cmcm", "cell": {"a": 4.239, "b": 15.819, "c": 11.064}, "sites": [["Cs", "4c", 0, 0.2576, 0.25], ["Y", "4a", 0, 0, 0], ["Cd", "4c", 0, 0.5423, 0.25], ["Se", "4c", 0, 0.9408, 0.25], ["Se", "8f", 0, 0.3796, 0.5451]]}}, "values": {"volume_Å3_per_atom": 31.06, "density_g_per_cm3": 5.09, "formation_energy_eV_per_atom": -1.613, "cohesive_energy_eV_per_atom": 4.04, "band_gap_eV": 2.66, "least_direct_gap_eV": 2.68, "magnetic_order": "none"}, "measured": ["Measured at 153 K: a = 4.239 Å, b = 15.819 Å and c = 11.064 Å (Mitchell et al., Inorganic Chemistry, 2003; COD 4313788). The relaxed volume is 0.5% larger. In the measured cell, the relaxed fractional coordinates put every atom within 0.02 Å of its measured place."], "notes_on_the_results": {"notes": ["Relaxed CsYCdSe₃: space group Cmcm, 12 atoms in the primitive cell, 31.06 Å³ per atom, 5.09 g/cm³", "Neighbours: Cs has 8 Se (2 at 3.60 and 6 at 3.79 Å). Y has 6 Se (4 at 2.90 and 2 at 2.93 Å) [YSe₆ octahedron, angles 86 to 94°]. Cd has 4 Se (2 at 2.59 and 2 at 2.67 Å) [CdSe₄ tetrahedron, angles 105 to 123°]. Se1 has 2 Cd at 2.67 Å, 2 Y at 2.93 Å and 2 Cs at 3.60 Å. Se2 has 1 Cd at 2.59 Å, 2 Y at 2.90 Å and 3 Cs at 3.79 Å. The shortest Y–Cd distance is 3.56 Å and Cs–Cd 4.00 Å.", "Formation energy: −1.613 eV per atom, from bcc Cs (space group Im-3m), hcp Y (space group P6_3/mmc, ferromagnetic in r²SCAN+rVV10, unlike the real metal; the moments lower it by about 40 meV per atom), hcp Cd (space group P6_3/mmc) and trigonal Se (space group P3_121).", "Magnetism: no moments survive from a start with parallel spins.", "Band gap (r²SCAN+rVV10): 2.66 eV, indirect, from Γ to the zone-boundary point k = (0, 1, 0). The least direct gap is 2.68 eV, at Γ. Here k is in the reciprocal axes of the conventional cell."]}, "run_times": {"this_calculation": ["r²SCAN+rVV10 single point, 2 runs (12 atoms): 15 s (24 k-points, spin-polarised) and 30 s (120 k-points) on 4 vCPUs (AMD EPYC).", "r²SCAN+rVV10 relaxation (12 atoms, 24 k-points, 6 steps): 18 s on 4 vCPUs (AMD EPYC).", "r²SCAN+rVV10 single point with band energies (12 atoms, 24 k-points, bands at 49 k-points): 22 s on 16 vCPUs (AMD EPYC).", "r²SCAN+rVV10 single point with band energies (12 atoms, 24 k-points, bands at 8 k-points): 14 s on 4 vCPUs (AMD EPYC).", "Together these used 11 vCPU-minutes."]}}